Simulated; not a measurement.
{"formula": "ScMg3Ag4", "space_group": "P4/mmm", "property": "orbital make-up of the electronic states", "method": {"name": "r²SCAN, with Löwdin's projections of the states", "program": "our DFT code", "known_error": "In our tests on 61 crystals, our DFT code and VASP agreed within 0.05 eV on a centre and 1 point on a share nine times in ten, but another choice of orbitals often changes a share by 10 to 60% of itself, and typically moves a centre by 0.1 eV, or by 0.3 for an early metal's d and 0.7 for a metal's p."}, "notes": ["Our DFT code projects the states on free atoms' orbitals, made orthogonal by Löwdin's method, and our own script averages over energy, so counts and shares are approximate.", "A shell's centre is the mean energy of the middle 80% of its filled states, over all its element's atoms, and its marks are the means around their 10% and 90% points. Its count includes its share of the bonds, so a formally empty shell has one too.", "Energies are from the Fermi level, and states are counted down to −12 eV, or −17 for Sc 3d. A shell may have gaps between its marks, so its centre is a mean and needn't be a level. Weight in a distant band can pull a mark far out, and the centre too.", "Densities of states are of both spins, and are converged to about 5%, except beside narrow peaks and in dips. Those at the Fermi level are averaged over about 0.1 eV, so beside a steep edge they take in its tail.", "The d shell of Sc is wide enough to take in part of the neighbours' states, so its weight in the filled states and at the Fermi level can be too high."], "caution": "Some of these results are doubtful; see the notes after them.", "values": {"filled_shells": {"Sc 3d": {"electrons_per_atom": 2.0, "centre_eV": -1.8, "lower_mark_eV": -5.6, "upper_mark_eV": -0.2}, "Ag 4d": {"electrons_per_atom": 9.8, "centre_eV": -5.33, "lower_mark_eV": -5.9, "upper_mark_eV": -4.7}}, "states_at_the_fermi_level_per_eV_per_atom": 0.43, "mean_states_per_eV_per_atom_in_ranges_from_the_fermi_level": {"−1.5 to 0 eV": 0.38, "−0.3 to 0 eV": 0.41, "0 to 0.3 eV": 0.46, "0 to 1.5 eV": 0.42}, "shares_at_the_fermi_level_percent": {"Sc 3d": 40, "Ag 4d": 5, "the rest": 55}, "states_at_the_fermi_level_per_eV_per_atom_of_its_element": {"Sc 3d": 1.38, "Ag 4d": 0.042}}, "structure": {"cell": {"a": 4.71, "c": 6.698}, "sites": [["Sc", "1a", 0, 0, 0], ["Mg", "1b", 0, 0, 0.5], ["Mg", "1c", 0.5, 0.5, 0], ["Mg", "1d", 0.5, 0.5, 0.5], ["Ag", "4i", 0, 0.5, 0.2537]], "relaxed_in": "r²SCAN", "starting_structure": "a calculated one from the Alexandria database"}, "ground_state": {"method": "r²SCAN", "program": "our DFT code", "energy_above_hull_meV_per_atom": 20, "magnetic_order": "none"}, "notes_on_the_results": {"notes": ["Within 1.5 eV of the Fermi level the density of states, per eV and atom and averaged over about 0.1 eV, is highest (0.52) at the upper end of that range. Within 1.5 eV of the Fermi level it is lowest (0.30) at the lower end of that range.", "The rest of the states lies in shells that aren't named, such as most elements' outer s, or in no orbital, as between the atoms. At the Fermi level it is so large that the named shells are a poor description. Most metals' empty p shells aren't projected on, so their neighbours' counts and shares take in part of that weight."]}, "run_times": {"this_property": ["Our DFT code, r²SCAN single point with density of states (8 atoms, 384 k-points, 1,960-point k-mesh for the density of states): 16 s on 16 vCPUs (AMD EPYC)."]}}